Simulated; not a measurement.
{"formula": "Mg2Cu3Si", "space_group": "P6_3/mmc", "property": "surface energy and work function", "of": {"face": "(1 0 -1 1)", "termination": "half a plane of Si, with MgCu at 0.36 Å beneath it as cut"}, "method": {"name": "r²SCAN on a slab", "program": "dft", "known_error": "In our r²SCAN tests, work functions were 0.2 eV too low on average and up to 0.7 (37 faces of 16 crystals), and five elements' mean surface energies within 21% of measurement; compounds' are untested."}, "notes": ["The surface stress is rough: in our test on one face of a metal, it went from 0.8 to 1.9 N/m with the mesh and the thickness.", "The cut leaves half of one plane on each side, and a face that ends in a whole plane can have very different values.", "The slab is bare and stoichiometric. A learned potential (PET-OMat) chose its cut and starting positions, from which r²SCAN relaxed it. A reconstruction may have been missed, and no other thickness was tried."], "values": {"surface_energy_J_per_m2": 1.51, "work_function_eV": 3.7, "tensile_surface_stress_averaged_over_directions_N_per_m": 0.9, "outer_atoms_move_out_from_slab_middle_A": {"Si": -0.16}}, "structure": {"cell": {"a": 4.977, "c": 7.821}, "sites": [["Mg", "4f", "1/3", "2/3", 0.0607], ["Cu", "6h", 0.8316, 0.6632, 0.25], ["Si", "2a", 0, 0, 0]], "relaxed_in": "r²SCAN", "starting_structure": "a calculated one from the Materials Project", "slab": {"atoms": 72, "thickness_A": 11.3, "surface_cell": {"a": 9.27, "b": 9.95, "gamma": 105.6}}}, "ground_state": {"method": "r²SCAN", "program": "dft", "energy_above_hull_meV_per_atom": 0, "magnetic_order": "none"}, "notes_on_the_results": {"notes": ["The cut breaks 27.0 Mg–Cu (2.90 Å), 11.3 Cu–Si (2.44 Å), 11.3 Mg–Mg (2.96 to 3.03 Å), 11.3 Mg–Si (2.91 Å) and 9.0 Cu–Cu (2.51 Å) bonds per nm², for the two new faces together.", "Another cut of this face gives 1.52 J/m², as the mean of its two sides.", "Another cut of this face gives 1.51 J/m², as the mean of its two sides."]}, "run_times": {"this_property": ["The learned potential PET-OMat, first guess at the structure, which DFT may not use (12 atoms): 13 s on 4 vCPUs (AMD EPYC).", "The learned potential PET-OMat, screening and relaxations of candidate slabs, 4 runs (at most 112 atoms): from 69 s (1 face) to 2.6 min (12 faces) on 16 vCPUs, summing to 6.6 min.", "r²SCAN relaxation in a fixed cell, 2 runs (cell with vacuum, 4 steps): 31 s (24 atoms, 64 k-points) and 39 s (36 atoms, 40 k-points) on 4 vCPUs (AMD EPYC 9R45).", "r²SCAN relaxation in a fixed cell, 4 runs (cell with vacuum): from 63 s (36 atoms, 32 k-points, 4 steps) to 2.2 min (72 atoms, 16 k-points, 4 steps) on 16 vCPUs (AMD EPYC), summing to 6.7 min.", "r²SCAN single point, 6 runs: from 17 s (12 atoms, 1,089 k-points) to 4.0 min (24 atoms, 648 k-points) on 4 vCPUs (AMD EPYC), summing to 9.2 min.", "r²SCAN single point, 5 runs: from 30 s (24 atoms, 693 k-points) to 2.9 min (72 atoms, 36 k-points, cell with vacuum) on 16 vCPUs (AMD EPYC), summing to 8.5 min.", "Together these used 6.5 vCPU-hours.", "These runs were for 6 cuts of its faces together."]}}